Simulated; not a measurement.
{"formula": "Ta2Se3S", "space_group": "P-1", "property": "one free layer's structure and bands, and the energy to peel it off the crystal", "method": {"name": "r²SCAN+rVV10", "program": "dft", "known_error": "In our tests its exfoliation energies lay within the wide scatter of measurements for three crystals and 35% under the one measurement for a fourth, and of gapless layers only graphene has been compared, whose work function it put 0.3 eV too low."}, "notes": ["The layer's values leave out spin–orbit coupling.", "The shortest contact between the crystal's layers is Se–Se.", "The layer was relaxed with about 14 Å of vacuum between its images, keeping its symmetry, and wasn't tested for distortions or unstable vibrations. Its cell is converged to about 0.3% by its stress, with any steps made between relaxations in fixed cells.", "The space group and the ground state are the bulk crystal's, as are the sizes of the errors in the later notes, though their warnings about the method hold for the layer too.", "The remaining notes are on the crystal's structure and ground state.", "The crystal's structure is within 0.1 Å of space group C2/m."], "caution": "Some of these results are doubtful; see the notes after them.", "values": {"exfoliation_energy_meV_per_Å2": 21.9, "exfoliation_energy_meV_per_atom": 75, "exfoliation_energy_from_a_better_stacking_meV_per_Å2": 23.6, "layer_band_gap_eV": 0.0, "layer_states_at_fermi_level_per_eV_per_atom": 0.48, "layer_work_function_eV": 4.87, "layer_magnetic_order": "none", "layer_thickness_between_outermost_nuclei_Å": 3.31, "layer_strain_when_freed_percent": 0.2, "layer_spacing_in_the_crystal_Å": 6.37, "shortest_contact_between_layers_Å": 3.65}, "structure": {"free_layer": {"layer_group_in_its_standard_setting": "c2/m11", "cell": {"a": 6.917, "b": 6.917, "gamma": 119.99}, "columns": ["element", "x", "y", "height_Å"], "atoms": [["Ta", 0.7521, 0.2479, -0.007], ["Ta", 0.2438, 0.2438, 0.0], ["Ta", 0.7562, 0.7562, 0.0], ["Ta", 0.2479, 0.7521, 0.007], ["Se", 0.0847, 0.4181, -1.655], ["Se", 0.5819, 0.9153, -1.655], ["Se", 0.5829, 0.4171, -1.629], ["Se", 0.4171, 0.5829, 1.629], ["Se", 0.4181, 0.0847, 1.655], ["Se", 0.9153, 0.5819, 1.655], ["S", 0.0839, 0.9161, -1.473], ["S", 0.9161, 0.0839, 1.473]], "relaxed_in": "r²SCAN+rVV10"}, "bulk_crystal": {"cell": {"a": 6.904, "b": 6.903, "c": 6.668, "alpha": 104.6, "beta": 90.25, "gamma": 120}, "sites": [["Ta", "2i", 0.2434, 0, 0], ["Ta", "2i", 0.2478, 0.4958, 1], ["Se", "2i", 0.1276, 0.7518, 0.26], ["Se", "2i", 0.3738, 0.2482, 0.7399], ["Se", "2i", 0.374, 0.75, 0.7447], ["S", "2i", 0.1229, 0.2442, 0.2334]], "relaxed_in": "r²SCAN+rVV10", "starting_structure": "a calculated one from the Open Quantum Materials Database"}}, "ground_state": {"method": "r²SCAN+rVV10", "program": "dft", "energy_above_hull_meV_per_atom": 35, "magnetic_order": "none"}, "notes_on_the_results": {"notes": ["By an estimate from runs of rigid layers, the crystal would gain 1.7 meV/Å² by sliding its layers to another stacking."]}, "run_times": {"this_property": ["r²SCAN+rVV10 single point, 13 runs (12 atoms): from 12 s (64 k-points, cell with vacuum) to 67 s (704 k-points) on 16 vCPUs, summing to 7.9 min.", "r²SCAN+rVV10 relaxation in a fixed cell, 4 runs (12 atoms, 64 k-points, cell with vacuum, 4 steps): 14 to 19 s each on 16 vCPUs, summing to 65 s.", "r²SCAN+rVV10 single point with band energies (12 atoms, 64 k-points, bands at 97 k-points, cell with vacuum): 29 s on 16 vCPUs (AMD EPYC).", "Together these used 2.5 vCPU-hours."]}}